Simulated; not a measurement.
{"formula": "Sr2GaSiP", "space_group": "P2_1/m", "property": "point defect", "of": {"defect": "C on P's site"}, "method": {"name": "DD-RSH-CAM supercell at one k-point, with the atoms held where r²SCAN+rVV10 left them after a search in PBEsol, and corrected for its size", "program": "VASP 6.6.1, with our DFT code for the band gap and the permittivities, and pydefect 0.10.1 for the correction", "known_error": "Four deep acceptors' levels were 0.4 to 1.2 eV deeper than measured."}, "notes": ["Charges from +3 to −1 were calculated, in a supercell of 50 atoms whose images lie 10.9 Å apart. There, at one mean-value k-point, away from Γ, VASP relaxed 16 defect structures with PBEsol, and then, with r²SCAN+rVV10, the best at each charge that the defect held. A relaxation stops, often at its first step in the second functional, once it is predicted to gain under 4 meV more in the first or 8 meV in the second, and that gain is counted. One that runs out of steps may have up to 50 meV left. The size correction (after Kumagai and Oba) uses a static permittivity of 17 to 26 by axis.", "Only the nearest neighbours are listed, so longer bonds may be left out."], "caution": "The crystal's structure or ground state is in some doubt; see the notes after the results.", "values": {"host_band_gap_eV": 0.42, "stable_charges": [0, -1], "transition_levels": [{"charges": "0/-1", "above_valence_band_eV": 0.29, "below_conduction_band_eV": 0.14}]}, "structure": {"cell": {"a": 7.446, "b": 4.199, "c": 9.317, "beta": 107.5}, "sites": [["Sr", "2e", 0.1842, 0.25, 0.4029], ["Sr", "2e", 0.231, 0.25, 0.964], ["Ga", "2e", 0.5024, 0.25, 0.7344], ["Si", "2e", 0.68, 0.25, 0.3004], ["P", "2e", 0.823, 0.25, 0.8232]], "relaxed_in": "r²SCAN+rVV10", "starting_structure": "a calculated one from the Alexandria database"}, "ground_state": {"method": "r²SCAN+rVV10", "program": "our DFT code", "energy_above_hull_meV_per_atom": 102, "magnetic_order": "none"}, "notes_on_the_results": {"notes": ["VASP then ran DD-RSH-CAM on three of the defect's structures and on the perfect cell, with the atoms held. Those are the states that were stable in r²SCAN or might become so, and the hybrid hasn't tested any other charge. The valence-band top is the perfect cell's highest level, moved by r²SCAN's step from its k-point to the true top, and the gap of 0.4 eV is DD-RSH-CAM's by our DFT code. DD-RSH-CAM's share of exact exchange falls from 100% at short range to 8% at long range, which is the inverse of the crystal's electronic permittivity, and is half way between at 0.4 Å.", "As the Fermi level rises through the gap, the defect's charge goes from 0 to −1. (0/−1) lies 0.29 eV above the valence-band top and 0.14 eV below the conduction-band bottom. No positive state was found to be stable in the gap.", "Counting from the valence-band top, the study from r²SCAN+rVV10's energies, in HSE06's gap of 0.4 eV, has (0/−1) at 0.28 eV. That puts (0/−1) 0.16 eV below HSE06's conduction-band bottom.", "At a charge of −1, it has 1 Ga at 1.92 Å and 5 Sr at 2.67 to 2.81 Å, where P had 1 Ga at 2.28 Å and 5 Sr at 2.92 to 3.00 Å. At a charge of 0, with one unpaired electron and 67% of the atoms' spin on one C, it has 1 Ga at 1.92 Å and 5 Sr at 2.77 to 2.89 Å, where P had 1 Ga at 2.28 Å and 5 Sr at 2.92 to 3.00 Å.", "The remaining notes are on the crystal's structure and ground state.", "In r²SCAN+rVV10, a gap as narrow as this crystal's is often half the real one, or less."]}, "run_times": {"this_property": ["Our DFT code, r²SCAN DFPT permittivity and Born charges with their ground state (10 atoms, 144 k-points, further k-points of its own for the field's response): 2.9 min on 16 vCPUs (Intel Xeon).", "Our DFT code, RPA@r²SCAN dielectric matrix at one q-point with its ground state (10 atoms, 2 k-points, 1,159 empty bands, 150 eV screening cutoff): 27 s on 16 vCPUs (Intel Xeon).", "Our DFT code, DD-RSH-CAM single point (10 atoms, 70 k-points): 4.1 min on 16 vCPUs (Intel Xeon).", "Our DFT code, DD-RSH-CAM's screened stand-in single point with band energies, 4 runs (10 atoms, 70 k-points): from 3.9 min (bands at 3 k-points) to 11 min (bands at 14 k-points) on 16 vCPUs (Intel Xeon), summing to 26 min.", "Our DFT code, r²SCAN single point, 2 runs (10 atoms): 6 s (36 k-points) and 14 s (144 k-points) on 4 vCPUs (AMD EPYC).", "Our DFT code, r²SCAN single point with band energies (10 atoms, 90 k-points, bands at 157 k-points): 9 s on 16 vCPUs (AMD EPYC).", "Our DFT code, r²SCAN single point with band energies, 2 runs (10 atoms): 15 s (90 k-points, bands at 35 k-points) and 36 s (72 k-points, bands at 4 k-points) on 4 vCPUs.", "Our DFT code, HSE06 single point with band energies, 4 runs (10 atoms, 70 k-points): from 1.9 min (bands at 4 k-points) to 9.0 min (bands at 8 k-points) on 16 vCPUs, summing to 18 min.", "Our DFT code, r²SCAN DFPT Γ-point phonons, permittivity and Born charges with their ground state (10 atoms, 144 k-points, further k-points of its own for the field's response): 3.4 min on 16 vCPUs (AMD EPYC).", "pydefect, finite-size charge corrections, 22 runs: 2 to 4 s each on 4 vCPUs, summing to 54 s.", "Its runs, timed or not, include those on the perfect crystal, and the semilocal search for the defect's structures."]}}